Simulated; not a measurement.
{"formula": "Ba4LaRu3O12", "space_group": "C2/m", "property": "band gap and magnetic moments under pressure", "method": {"name": "r²SCAN, from cells of slightly less and more volume with the shape and atoms relaxed, at 0 K", "program": "dft", "known_error": "In our tests of r²SCAN on nine mostly stiff crystals without moments, the gap's dE/d ln V was on average 1.0 eV from the measured one and its dE/dP 7 meV per GPa, though a soft crystal's error per GPa can be many times that, and those tests say nothing of a magnet's slopes."}, "notes": ["The remaining notes are on the crystal's structure and ground state.", "r²SCAN can choose the wrong magnetic order, or give one to a crystal that really has none."], "caution": "Some of these results are doubtful; see the notes after them.", "structure": {"cell": {"a": 10.269, "b": 5.965, "c": 10.655, "beta": 111.03}, "sites": [["Ba", "4i", 0.1314, 0, 0.3952], ["Ba", "4i", 0.2716, 0, 0.837], ["La", "2a", 0, 0, 0], ["Ru", "2d", 0, 0.5, 0.5], ["Ru", "4i", 0.4276, 0, 0.2462], ["O", "4i", 0.2438, 0, 0.1132], ["O", "4i", 0.3773, 0, 0.6069], ["O", "8j", 0.0113, 0.2668, 0.8435], ["O", "8j", 0.1183, 0.2689, 0.6342]], "relaxed_in": "r²SCAN", "starting_structure": "a calculated one from the Materials Project"}, "values": {"gap_slope_with_pressure_meV_per_GPa": -1.1, "gap_slope_with_log_volume_eV": 0.12, "least_direct_gap_slope_with_log_volume_eV": 0.25, "log_moment_slope_with_log_volume": 0.63, "hydrostatic_bulk_modulus_GPa": 109}, "ground_state": {"method": "r²SCAN", "program": "dft", "energy_above_hull_meV_per_atom": 3, "band_gap_eV": 0.4, "magnetic_order": "antiferromagnetic"}, "notes_on_the_results": {"notes": ["With 2% less and more volume (steps of 0.02 in ln V), and the shape and atoms relaxed, in the same magnetic order, the pressure changes by +2.28 and −2.06 GPa, which is a bulk modulus of 109 GPa. Each 1% of volume changes a by 0.38%, b by 0.34% and c by 0.33%, and the angles too.", "The r²SCAN gap changes by −3 meV when squeezed and by +2 meV when stretched, so dE/d ln V is 0.12 eV and dE/dP is −1.1 meV per GPa.", "The least direct gap changes by −5 meV when squeezed and by +5 meV when stretched, so its dE/d ln V is 0.25 eV and its dE/dP is −2.3 meV per GPa.", "The integral of the spin density's size, which is 0.30 μB per atom, changes by −1.23% when squeezed and by +1.29% when stretched, so d ln m/d ln V is 0.63.", "A slope of under 1 eV in the volume is within the method's error, so even its sign is unsure.", "The remaining notes are on the crystal's structure and ground state.", "In its magnetic order, a distortion shifts atoms by up to 0.02 Å, which is averaged out in the structure that is given.", "Without a U, the gap in r²SCAN of a compound with moments on an open d shell can be several times too narrow.", "The ground state leaves out spin–orbit coupling, which is strong on Ru, and can change or remove the moments, and with them the order and any gap."]}, "run_times": {"this_property": ["r²SCAN relaxation in a fixed cell, 7 runs (40 atoms, 80 k-points, spin-polarised): from 2.1 min (4 steps) to 4.1 min (6 steps) on 16 vCPUs (AMD EPYC), summing to 20 min.", "r²SCAN single point with band energies, 3 runs (40 atoms, 80 k-points, bands at 28 k-points, spin-polarised): 74 s to 1.8 min each on 16 vCPUs (AMD EPYC), summing to 4.7 min.", "Together these used 6.6 vCPU-hours."]}}